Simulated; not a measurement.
{"formula": "Bi2GeO5", "space_group": "C2/c", "property": "effective masses", "method": {"name": "r²SCAN without spin–orbit coupling or phonons, as the bare bands' conductivity masses, averaged over each edge's carriers at 300 K", "program": "The DFT code and BoltzTraP2 26.3.1"}, "notes": ["A carrier's mass is the harmonic mean over directions.", "The distance to the next band is the least at one k-point, among the states within 0.1 eV of the edge.", "Spin–orbit coupling on its heavy atoms can change the masses markedly.", "Coordinates of k are in the reciprocal axes of the conventional cell.", "The remaining notes are on the crystal's structure and ground state.", "With spin–orbit coupling a gap in r²SCAN is usually too narrow, so it needn't be nearer the real one than the gap without."], "caution": "Some of these results are doubtful; see the notes after them.", "structure": {"cell": {"a": 15.097, "b": 7.027, "c": 11.242, "beta": 122.27}, "sites": [["Bi", "8f", 0.0461, 0.2442, 0.4911], ["Bi", "8f", 0.1431, 0.1114, 0.8463], ["Ge", "8f", 0.1825, 0.4088, 0.3141], ["O", "8f", 0.0239, 0.086, 0.9079], ["O", "8f", 0.0883, 0.5072, 0.1515], ["O", "8f", 0.1263, 0.2017, 0.3339], ["O", "8f", 0.1982, 0.1339, 0.6727], ["O", "8f", 0.2046, 0.4357, 0.9504]], "relaxed_in": "r²SCAN", "starting_structure": "a calculated one from the Alexandria database"}, "values": {"electron_mass_mₑ": 0.8, "electron_masses_by_direction_mₑ": {"along b": 0.62, "at 4° from the normal to the ab plane": 0.87, "at 4° from a": 0.98}, "electron_density_of_states_mass_mₑ": 1.2, "effective_density_of_conduction_states_at_300_K_per_cm3": 3.4e+19, "conduction_bottom_at": "zone-boundary point k = (0.5, 0.5, −0.5)", "distance_to_the_next_conduction_band_eV": 0.3, "hole_mass_mₑ": 6.7, "hole_masses_by_direction_mₑ": {"at 8° from the normal to the ab plane": 4.3, "along b": 8.5, "at 8° from a": 10}, "hole_density_of_states_mass_mₑ": 13, "effective_density_of_valence_states_at_300_K_per_cm3": 1.1e+21, "valence_top_at": "Γ", "distance_to_the_next_valence_band_eV": 0.0}, "ground_state": {"method": "r²SCAN", "program": "dft", "energy_above_hull_meV_per_atom": 51, "magnetic_order": "none"}, "notes_on_the_results": {"notes": ["HSE06 puts the valence top at zone-boundary point k = (1, 0, −0.5), so the holes' masses may differ from these.", "The remaining notes are on the crystal's structure and ground state.", "Another structure of this formula, one from the Materials Project in space group Cmc2_1, lies 43 meV per atom below the crystal.", "The ground state's band edges weren't searched for again with spin–orbit coupling, so its gap with that may be too wide.", "Without spin–orbit coupling, a wide gap in r²SCAN of an oxide of Bi is typically within about 10% of the measured edge of absorption."], "on_the_method": {"known_error": "We have no test on bands as narrow as its holes', whose masses depend strongly on the functional, and whose real carriers often hop as small polarons."}}, "run_times": {"this_property": ["r²SCAN single point with band energies, 6 runs (32 atoms, 24 k-points): from 15 s (bands at 28 k-points) to 63 s (bands at 320 k-points) on 16 vCPUs (AMD EPYC), summing to 4.2 min.", "BoltzTraP2, band interpolation and Boltzmann transport (32 atoms, 7 bands, 565 irreducible k-points): 20 s on 4 vCPUs (AMD EPYC).", "Together these used 68 vCPU-minutes."]}}